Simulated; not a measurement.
{"formula": "ZrNbMn2", "space_group": "I4/mmm", "property": "altermagnetism and spin splitting", "method": {"name": "r²SCAN", "program": "dft", "known_error": "Its classing of a given order agreed with a second analysis for all 137 antiferromagnets in our tests, so it is as sure as the calculated order and structure."}, "notes": ["These values belong to the calculated collinear order, which may well not be the real one, and another order would have others.", "The remaining notes are on the crystal's structure and ground state.", "r²SCAN can give a metal moments that are too large, or that the real one lacks, and can choose the wrong order.", "r²SCAN's large moments on Mn made several metals' volumes over 5% too large in our tests."], "caution": "The crystal's structure or ground state is in some doubt; see the notes after the results.", "values": {"is_altermagnet": false, "largest_spin_moment_within_a_sphere_μB": 3.56}, "structure": {"cell": {"a": 4.189, "c": 7.916}, "sites": [["Zr", "2a", 0, 0, 0], ["Nb", "2b", 0, 0, 0.5], ["Mn", "4d", 0, 0.5, 0.25]], "relaxed_in": "r²SCAN", "starting_structure": "a calculated one from the Alexandria database"}, "ground_state": {"method": "r²SCAN", "program": "dft", "energy_above_hull_meV_per_atom": 127, "magnetic_order": "antiferromagnetic"}, "notes_on_the_results": {"notes": ["In the calculated order, spins are parallel out to 2.96 Å, and opposed in all of the Mn–Mn pairs at 3.96 Å and in none at 4.19 Å. The real crystal's pattern can be another.", "It isn't an altermagnet, since a translation takes one spin's atoms to the other's, which makes the two spins' bands the same at every k-point. None of the orders that were searched is one.", "The remaining notes are on the crystal's structure and ground state.", "The crystal's relaxation began in space group Fm-3m with 4 atoms in the primitive cell, and didn't keep that symmetry.", "Against the structure on which the magnetic orders were first compared, the lowest one's relaxation strains the crystal by up to 17.4%."]}}